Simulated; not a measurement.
{"material": "amorphous C₇₃H₁₄Si₁₃ at 2.051 g/cm³", "nominal_atomic_percent": {"C": 73.0, "H": 14.0, "Si": 13.0}, "how_its_cells_were_made": "Learned potentials (NEPs) cooled 6 melts of about 114 atoms (starting temperature 4000 K) at 35 to 140 K/ps, at the stated density. Of several coolings of each, the amorphous one of lowest energy was annealed by the learned potential PET-MAD. The amorphous ones were 5 from NEP89. VASP, in r²SCAN+rVV10 without spin, then relaxed each glass's atoms at 0 K. Springs hindered gas molecules from forming while it was hot. The density is an input. So fast a quench leaves far more dangling bonds than a real film has, and the composition may really crystallise or unmix.", "remarks": ["Some of these results are doubtful; see the notes after them."], "cells": 5, "density": {"method": "It's an input.", "g_per_cm3": 2.05}, "pressure": {"method": "The static pressure at that density, in r²SCAN+rVV10 by our DFT code.", "known_error": "It was within 1.5 GPa of VASP's in 19 films. It depends on the quench, and isn't a prediction of a deposited film's stress.", "gpa": 0.6}, "thermal_conductivity": {"method": "Calculated by the harmonic theory of Allen and Feldman, in r²SCAN+rVV10 without spin, by our plane-wave PAW DFT code. That relaxed each cell's atoms again at its volume, to 0.003 eV/Å, and found its force constants by perturbation theory, at 500 eV and the k-point (¼, ¼, ¼). They were interpolated to 4×4×4 wavevectors, with the long-ranged forces of the Born charges. Those forces are left out in cells 1, 2, 4 and 5, where the filled and empty levels at that k-point, which may be a defect's, lie within 0.5 eV, and the levels there are smeared by 0.05 eV. A mode's diffusivity sums its couplings to the others by the heat flux, and we gave that sum's delta function a Gaussian's standard deviation of 2.2 meV, which is four spacings of the lower half of the modes. The modes have Bose–Einstein statistics, and the structure is frozen at every temperature. Anharmonicity, the long free paths of sound waves, any electrons' heat and a film's interfaces are left out.", "known_error": "It failed its check, and can read far too low. For 17 films of silicon nitride, silicon and carbon at room temperature, it gave a median 0.7 of the measured value, and 0.4 to 1.0 for eight in ten. It told them apart no better than one constant does. Hydrogenated silicon came out at a third of the measured value, and a bulk diamond-like carbon at under a tenth. Three carbon films read 0.8 to 1.5 at room temperature, and 0.4 to 0.9 at 100 K.", "numerical_tests": "In tests on ten networks' cells, more k-points moved the value at 300 K by 1% or less, and the Born charges' forces by up to 3%. Twice the atoms raised silicon's by 11%. VASP's force constants, with our own sum, agreed within about 1% in one cell.", "cautions": ["Some of these results are doubtful; see the notes after them."], "at_300_k_w_per_m_k": 1.08, "its_standard_error_over_the_cells": 0.04, "by_cell_at_300_k_w_per_m_k": {"1": 1.13, "2": 1.13, "3": 1.15, "4": 1.01, "5": 0.985}, "thermal_diffusivity_at_300_k_mm2_per_s": 0.647, "by_temperature_w_per_m_k": {"100 K": 0.375, "150 K": 0.605, "200 K": 0.799, "250 K": 0.956, "300 K": 1.08, "400 K": 1.26, "500 K": 1.37, "600 K": 1.45}, "notes_on_the_results": {"cautions": ["In cells 1, 2 and 3, halving or doubling the Gaussian changes the value at 100 K by 11 to 12%."]}}, "minimum_thermal_conductivity": {"method": "Cahill and Pohl's formula, for comparison, with the speeds of sound from Voigt's averages of VASP's r²SCAN+rVV10 elastic constants. For those a learned potential proposed how the ions follow a strain.", "known_error": "For 17 films, the value at 300 K was a median 0.75 of the measured one, and 0.55 to 1.5 for eight in ten. It told them apart no better than one constant does.", "longitudinal_and_transverse_speeds_km_per_s": [9.8, 5.63], "at_300_k_w_per_m_k": 1.6, "at_high_temperature_w_per_m_k": 2.5}, "thermodynamics": {"method": "Our harmonic sums over the same r²SCAN+rVV10 modes of our DFT code, at constant volume.", "known_error": "They weren't checked against measurements. They leave out anharmonicity, expansion, the glass transition and the configurational entropy.", "heat_capacity_j_per_g_k": {"100 K": 0.191, "150 K": 0.353, "200 K": 0.516, "250 K": 0.672, "300 K": 0.815, "400 K": 1.06, "500 K": 1.24, "600 K": 1.39}, "vibrational_entropy_at_300_k_j_per_k_and_mole_of_atoms": 7.5, "zero_point_energy_mev_per_atom": 166.0}, "vibrations": {"method": "Our sums over the same harmonic r²SCAN+rVV10 modes and Allen–Feldman diffusivities of our DFT code, with the cells pooled. A participation ratio is 1 where all atoms share a mode's energy equally.", "known_error": "They weren't checked against measurements. In four cells of various glasses, VASP's wavenumbers agreed within about 5 cm⁻¹ (root mean square). So small a cell describes the lowest band poorly, and overstates a localised mode's participation ratio.", "columns": ["per cent of the modes", "their mean diffusivity in mm²/s", "per cent of the conductivity at 300 K", "their mean participation ratio at Γ", "per cent of the infrared intensity at Γ, by the Born charges of cell 3"], "by_wavenumber_per_cm": {"0 to 200": [6.7, 1.116, 27.3, 0.31, 1.8], "200 to 400": [14.9, 0.763, 35.9, 0.35, 5.3], "400 to 600": [15.2, 0.581, 21.3, 0.39, 13.5], "600 to 800": [16.2, 0.406, 10.7, 0.37, 15.6], "800 to 1000": [11.0, 0.292, 3.2, 0.24, 19.4], "1000 to 1200": [10.0, 0.2, 1.1, 0.2, 9.3], "1200 to 1400": [10.7, 0.117, 0.4, 0.18, 17.4], "1400 to 1600": [8.7, 0.059, 0.1, 0.12, 14.1], "1600 to 1800": [1.6, 0.017, 0.0, 0.06, 2.0], "1800 to 2000": [0.1, 0.0, 0.0, 0.02, 0.0], "2000 to 2200": [0.2, 0.0, 0.0, 0.01, 0.0], "2200 to 2400": [0.2, 0.0, 0.0, 0.01, 0.3], "2800 to 3000": [1.1, 0.0, 0.0, 0.01, 0.4], "3000 to 3200": [2.5, 0.001, 0.0, 0.01, 0.7], "3200 to 3400": [0.6, 0.0, 0.0, 0.01, 0.0], "3400 to 3600": [0.1, 0.0, 0.0, 0.01, 0.0]}}, "notes_on_the_results": {"remarks": ["1 of the 6 melts ended with crystallites or stacked layers, and is left out."]}, "run_times": ["r²SCAN+rVV10 relaxation, perturbation theory and Allen–Feldman sums in our DFT code, 4 runs (114 to 115 atoms): 527 to 616 s each on 16 vCPUs (AMD EPYC).", "r²SCAN+rVV10 relaxation, perturbation theory with a field and Allen–Feldman sums in our DFT code (114 atoms): 703 s on 16 vCPUs (AMD EPYC)."]}